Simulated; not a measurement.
{"formula": "Rb3LiSi4", "space_group": "Pnma", "property": "relaxed structure and formation energy", "method": {"name": "r²SCAN", "program": "dft", "known_error": "On alloys and other crystals with few anions or none in our tests, it missed measured formation enthalpies by 0.05 eV per atom and volumes by 1.5% on average. Its competing phases and elements may have used any of our builds. Put on one zero, their energies agreed within 0.13 meV per atom in nine of ten, but about one magnetic run in fifty ended in another state."}, "notes": ["A learned potential took the relaxation's first steps, and DFT finished it. No distortion of lower symmetry was looked for, except any that an order of spins or orbitals brings, so the crystal may be unstable against one.", "The hull is built from a list of measured and predicted phases of these elements, in the same method. Most of those were relaxed by a learned potential and then loosely by DFT, which in a few left the potential's cell as it was.", "A label such as Rb1 counts that element's sites, in the structure's order.", "The formation energy is relative to bcc Rb, bcc Li and diamond Si.", "Our list of phases has no other structure of this formula, so none was compared.", "The gap in r²SCAN is typically 20 to 30% too narrow, by our tests."], "structure": {"cell": {"a": 7.875, "b": 9.907, "c": 12.775}, "sites": [["Rb", "4c", 0.1486, 0.25, 0.4006], ["Rb", "8d", 0.1508, 0.0543, 0.6941], ["Li", "4a", 0, 0, 0], ["Si", "4c", 0.0108, 0.25, 0.9205], ["Si", "4c", 0.1339, 0.25, 0.0954], ["Si", "8d", 0.2259, 0.6308, 0.4533]], "relaxed_in": "r²SCAN", "before_relaxation": {"source": "a guess, made by putting other elements into another crystal's structure, and relaxing or resizing it with learned potentials", "space_group": "Pnma", "cell": {"a": 7.862, "b": 9.913, "c": 12.757}, "sites": [["Rb", "4c", 0.1477, 0.25, 0.3992], ["Rb", "8d", 0.1489, 0.0555, 0.6943], ["Li", "4a", 0, 0, 0], ["Si", "4c", 0.0097, 0.25, 0.9216], ["Si", "4c", 0.1342, 0.25, 0.0968], ["Si", "8d", 0.2259, 0.6311, 0.4533]]}}, "values": {"formation_energy_eV_per_atom": -0.167, "energy_above_hull_meV_per_atom": 0, "cohesive_energy_eV_per_atom": 2.98, "band_gap_eV": 1.77, "gap_is_direct": true, "least_direct_gap_eV": 1.77, "density_g_per_cm3": 2.5, "volume_Å3_per_atom": 31.15, "magnetic_order": "none", "dimensions_of_bonding": 3, "is_polar": false, "nearest_neighbours_Å": {"Si–Si": 2.36, "Li–Si": 2.59, "Rb–Si": 3.53}, "neighbours": {"Rb1": "8 Si at 3.65 to 4.05 Å, 2 Li at 3.92 Å and 6 Rb (2 at 4.01, 2 at 4.22 and 2 at 4.31 Å)", "Rb2": "6 Si at 3.53 to 3.73 Å, 2 Li at 3.74 and 4.12 Å and 6 Rb at 3.88 to 4.31 Å", "Li": "6 Si (2 at 2.59, 2 at 2.68 and 2 at 2.96 Å) and 4 Rb (2 at 3.74 and 2 at 3.92 Å)", "Si1": "3 Si (2 at 2.42 and 1 at 2.44 Å), 2 Li at 2.68 Å and 5 Rb (3 at 3.65 and 2 at 3.73 Å)", "Si2": "3 Si (2 at 2.43 and 1 at 2.44 Å), 2 Li at 2.96 Å and 5 Rb at 3.68 to 4.05 Å [2 more Rb at 4.62 Å]", "Si3": "3 Si (1 at 2.36, 1 at 2.42 and 1 at 2.43 Å), 1 Li at 2.59 Å and 5 Rb at 3.53 to 3.88 Å [2 more Rb at 4.65 to 4.70 Å]"}, "lowest_mixture_of_other_formulas": [{"formula": "Rb7LiSi8", "space_group": "Pa-3", "share_of_atoms": 0.857, "formation_energy_eV_per_atom": -0.161, "structure_is_by_analogy": true}, {"formula": "LiSi", "space_group": "I4_1/a", "share_of_atoms": 0.143, "formation_energy_eV_per_atom": -0.207, "structure_is_from": "the Materials Project"}], "energy_above_that_mixture_meV_per_atom": 0}, "notes_on_the_results": {"notes": ["The relaxed crystal is itself among the listed phases, one built by analogy with a form of K₃LiSi₄.", "No moments survive from a start with parallel spins.", "The band gap is direct, at Γ."]}, "run_times": {"relaxation_and_ground_state": ["The learned potential PET-MAD, first guess at the structure, which DFT may not use (32 atoms): 11 s on 4 vCPUs (Intel Xeon).", "r²SCAN single point, 2 runs (32 atoms): 8 s (54 k-points) and 16 s (12 k-points, spin-polarised) on 16 vCPUs.", "r²SCAN relaxation (32 atoms, 12 k-points, 4 steps): 10 s on 16 vCPUs (Intel Xeon).", "r²SCAN single point with band energies, 3 runs (32 atoms, 12 k-points): from 13 s (bands at 10 k-points) to 35 s (bands at 47 k-points) on 16 vCPUs (Intel Xeon), summing to 76 s.", "Together these used 30 vCPU-minutes."]}}